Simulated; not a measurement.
{"formula": "CsIn3", "space_group": "I-4m2", "property": "orbital make-up of the electronic states", "method": {"name": "r²SCAN, with Löwdin's projections of the states", "program": "our DFT code", "known_error": "In our tests on 61 crystals, our DFT code and VASP agreed within 0.05 eV on a centre and 1 point on a share nine times in ten, but another choice of orbitals often changes a share by 10 to 60% of itself, and typically moves a centre by 0.1 eV, or by 0.3 for an early metal's d and 0.7 for a metal's p."}, "notes": ["Our DFT code projects the states on free atoms' orbitals, made orthogonal by Löwdin's method, and our own script averages over energy, so counts and shares are approximate.", "A shell's centre is the mean energy of the middle 80% of its filled states, over all its element's atoms, and its marks are the means around their 10% and 90% points. Its count includes its share of the bonds, so a formally empty shell has one too.", "Energies are from the valence-band top, and states are counted down to −17 eV. A shell may have gaps between its marks, so its centre is a mean and needn't be a level. Weight in a distant band can pull a mark far out, and the centre too.", "The shares of the highest filled and the lowest empty state are means over any states that are degenerate with them. Those within 0.3 eV can differ, since a flatter band nearby can outweigh that state.", "The rest of the states lies in shells that aren't named, such as most elements' outer s, or in no orbital, as between the atoms. Most metals' empty p shells aren't projected on, so their neighbours' counts and shares take in part of that weight.", "The empty d shell of Cs isn't projected on, so the other atoms' shares take in part of that weight.", "These states are calculated without spin–orbit coupling, which would split Cs 5p and In 5p."], "caution": "The crystal's structure or ground state is in some doubt; see the notes after the results.", "values": {"filled_shells": {"Cs 5p": {"electrons_per_atom": 5.9, "centre_eV": -10.35, "lower_mark_eV": -10.7, "upper_mark_eV": -10.0}, "In 5s": {"electrons_per_atom": 1.1, "centre_eV": -5.49, "lower_mark_eV": -8.4, "upper_mark_eV": -2.5}, "In 5p": {"electrons_per_atom": 2.1, "centre_eV": -2.62, "lower_mark_eV": -7.3, "upper_mark_eV": -0.6}}, "shares_within_0.3_eV_of_the_valence_band_top_percent": {"In 5p": 84, "In 5s": 11, "the rest": 5}, "shares_within_0.3_eV_of_the_conduction_band_bottom_percent": {"In 5p": 67, "In 5s": 20, "the rest": 12}, "shares_of_the_highest_filled_state_percent": {"In 5p": 93, "In 5s": 3, "the rest": 4}, "shares_of_the_lowest_empty_state_percent": {"In 5s": 47, "In 5p": 45, "the rest": 8}}, "structure": {"cell": {"a": 7.128, "c": 16.921}, "sites": [["Cs", "2a", 0, 0, 0], ["Cs", "4f", 0, 0.5, 0.1271], ["In", "2b", 0, 0, 0.5], ["In", "8i", 0.2068, 0, 0.221], ["In", "8i", 0.3035, 0, 0.3911]], "relaxed_in": "r²SCAN", "starting_structure": "a measured one from the Crystallography Open Database"}, "ground_state": {"method": "r²SCAN", "program": "our DFT code", "energy_above_hull_meV_per_atom": 0, "magnetic_order": "none"}, "notes_on_the_results": {"notes": ["The highest energy at which Cs 5p holds most of the states is −10.02 eV, and the next band begins 1.00 eV above that.", "The remaining notes are on the crystal's structure and ground state.", "In r²SCAN, a gap as narrow as this crystal's is often half the real one, or less."]}, "run_times": {"this_property": ["Our DFT code, r²SCAN single point with density of states (12 atoms, 5×5×5 k-mesh, 9×9×9 k-mesh for the density of states): 36 s on 16 vCPUs (AMD EPYC)."]}}